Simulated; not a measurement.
{"molecule": "RuCpCl", "what": "How chloro(cyclopentadienyl)ruthenium ionises, takes up an electron and breaks into ions, in the gas", "formula": "C5H5ClRu", "ligands": {"Cp": "cyclopentadienyl"}, "about": "Each species is calculated as one molecule in vacuum, in its lowest form found. Molecules are chosen to fill series, and some have never been made.", "series": ["The ions of MCpCl, in the gas", "The ions of RuClX, in the gas", "The ions of RuCpX, in the gas", "The ions of RuCp₂₋ₙClₙ, in the gas", "The ions of RuCpCl(CO)ₙ, in the gas", "Ions by the loss of Cp from MCpCl, in the gas", "Ions by the loss of X from RuClX, in the gas", "Ions by the loss of Cp from RuCpX, in the gas", "Ions by the loss of Cp from RuCpCl(CO)ₙ, in the gas", "Ions by the loss of Cl from MCpCl, in the gas", "Ions by the loss of Cl from RuClX, in the gas", "Ions by the loss of X from RuCpX, in the gas", "Ions by the loss of Cl from RuCpCl(CO)ₙ, in the gas"], "method": {"program": "PySCF 2.15.1, with density fitting. Our own code converges most of its orbitals, by direct minimisation, moves the atoms, and does some of its sums in a faster order.", "structures": "Relaxed in ωB97X-D3(BJ) and def2-TZVP (def2-SVP on C and H past 12 atoms), with core potentials beyond Kr, and with diffuse s and p functions for an anion. Differences of its forces gave the harmonic vibrations. Hirshfeld's charges and spins rest on spherical, spin-restricted Hartree–Fock atoms in their ground configurations, with fractional fillings.", "search": "A neutral's shapes, conformers and spins were searched with the learned potential OrbMol-v2, and then with DFT. Each ion was relaxed in its likely spins, first in def2-SVP, from the neutral's structure, from forms that the potential proposed and, with up to 8 atoms, from stretched and bent ones. It's the lowest form that any start reached, even if its bonds changed. Other isomers weren't searched for, and may lie lower.", "energies": "Differences of single points on those structures, with all electrons and scalar relativity (X2C), in x2c-TZVPPall with diffuse s, p and d functions (on H, x2c-TZVPall with a diffuse s). Each electronic state is the lowest found in ωB97X-D3(BJ), and the other methods start from it. Open shells are unrestricted, and so is a singlet where that was found to lower it. The main method is ωB97M-V, whose VV10 term is added after convergence, and B2GP-PLYP is a double hybrid. Each species has the spin that is lowest in ωB97M-V, unless all three other functionals put another lower. PBE0, and r²SCAN more so, tend to spread a hole or an extra electron too widely, which makes such ions too stable. An anion counts only if it holds its electron, in ωB97M-V and at its own structure, since the energy of one that doesn't depends on the basis.", "CCSD(T)": "On BHandHLYP's determinant of the same state, in x2c-QZVPPall with diffuse s to f functions (on H, x2c-TZVPPall with diffuse s and p). The empty orbitals are cut to the natural ones with fillings over about 10⁻⁴, and MP2 adds the rest. The valence is correlated, with the outer core of groups 1 to 12 and the filled d shell of groups 13 and 14. It isn't extrapolated to a complete basis.", "shared_terms": "Every method's value includes the same spin–orbit shift, from two-component X2C with Boettger's screening, in a split-valence basis, with 30% exact and 70% non-collinear Slater exchange, whose spin part is scaled where a transition metal's spin would otherwise change. In tests that scaling itself lowered a state by up to 0.14 eV (2% of an ionisation energy), and which states had it isn't recorded. The shift can also miss much of a degenerate level's lowering, which matters most in small radicals of heavy metals. Adiabatic values and thresholds are for 0 K, with the same unscaled zero-point energies. Vertical ones have none. An affinity is positive where the anion lies below the neutral.", "neutrals_whose_search_was_refined_in_PBE0-D3(BJ)_in_dft": ["RuCl", "Cp", "RuCp"]}, "checks_against_measurements": ["On 24 measured vertical ionisation energies of transition metals' compounds (d⁰ and d¹⁰ halides and oxides, metallocenes and two carbonyls), ωB97M-V is off by a mean of 0.22 eV (2.3%), which passes the limit of 5% that was set beforehand, as do its trends. It had no case like this one, so this counts as unchecked.", "On 23 measured adiabatic ionisation energies of transition metals' compounds (small oxides, carbonyls, Cp compounds and three monofluorides), ωB97M-V is off by a mean of 0.22 eV (2.9%), which passes the limit of 5% that was set beforehand, as do its trends. It had no case like this one, so this counts as unchecked.", "On 36 measured adiabatic electron affinities of transition metals' compounds (mostly oxides and carbonyls, with only two halides), ωB97M-V is off by a mean of 0.20 eV (9.8%), which passes the limit of 12% that was set beforehand, as do its trends. It had no case like this one, so this counts as unchecked.", "On 14 measured vertical detachment energies (two thirds of them of metal halides' closed-shell anions), ωB97M-V is off by a mean of 0.13 eV (2.7%), but that is too few to judge. It gave no value for 1 more. Its mean signed error is -2.0%, and its largest is 0.22 eV. Its differences between related molecules are 17% off, and 5 of the 5 that are clearly not zero have the right sign. The other methods' mean errors are PBE0-D3(BJ) 11.1% on 14, r²SCAN-D4 15.0% on 14, B2GP-PLYP-D3(BJ) 5.4% on 14, CCSD(T) 1.2% on 14.", "On 16 measured thresholds of dissociative ionisation (of halomethanes, three hydrides and three carbonyls), ωB97M-V is off by a mean of 0.25 eV (2.1%), which passes the limit of 3% that was set beforehand, as do its trends. It had no case like this one, so this counts as unchecked.", "Vertical affinities and the other thresholds have no check of their own."], "check_of_the_search": "120 of these molecules, of up to 25 atoms, were drawn at random and calculated again from other starts, with twice the search. Of 63 main-group ones, 59 kept their ionisation energies and adiabatic affinity within 0.05 eV (about 0.5% of an ionisation energy), and in 1 a value changed by over 0.2 eV or only one search found the ion. Of 57 with a transition metal, 54 kept their ionisation energies and adiabatic affinity within 0.05 eV (about 0.5% of an ionisation energy), and in none a value changed by over 0.2 eV or only one search found the ion.", "check_in_a_second_code": "Psi4 1.11 repeated ωB97M-V's single points for 56 small molecules drawn at random, from its own first guess and with no search for the electronic state. Of 99 adiabatic ionisation energies and affinities, 88 agree within 0.02 eV (about 0.2% of an ionisation energy, or 1% of an affinity), and 9 differ by over 0.1 eV. In 8 of those Psi4's total energies are the higher, as they would be if it stopped in a higher state. The median difference is 0.3 meV. ", "doubts": ["Some of these results are doubtful; see the notes after them."], "ionisation": {"vertical_ionisation_energy": {"eV": {"ωB97M-V": 7.95, "PBE0-D3(BJ)": 7.78, "r²SCAN-D4": 7.71, "B2GP-PLYP-D3(BJ)": 7.87, "CCSD(T)": 8.03}, "agreement": "They agree on its sign, and span 0.32 eV (4% of ωB97M-V's).", "of_which_eV": {"spin–orbit": 0.01}}, "adiabatic_ionisation_energy": {"eV": {"ωB97M-V": 7.79, "PBE0-D3(BJ)": 7.63, "r²SCAN-D4": 7.56, "B2GP-PLYP-D3(BJ)": 7.67, "CCSD(T)": 7.86}, "agreement": "They agree on its sign, and span 0.30 eV (4% of ωB97M-V's).", "of_which_eV": {"zero-point": 0.01, "spin–orbit": 0.01}}, "the_ion's_relaxation_from_the_neutral's_structure_in_ωB97M-V_eV": -0.17, "the_orbital_that_is_emptied_in_ωB97M-V": {"percent_on": {"Ru 4d": 69, "Cl 3p": 15, "Ru 5s": 10}, "rms_radius_Å": 1.5, "without_that_electron_it_is_a": "doublet"}}, "attachment": {"vertical_electron_affinity": {"eV": {"ωB97M-V": 0.52, "PBE0-D3(BJ)": 0.52, "r²SCAN-D4": 0.5, "B2GP-PLYP-D3(BJ)": 0.48, "CCSD(T)": 0.52}, "agreement": "They agree on its sign, and span 0.04 eV (8% of ωB97M-V's).", "of_which_eV": {"spin–orbit": 0.04}}, "adiabatic_electron_affinity": {"eV": {"ωB97M-V": 0.87, "PBE0-D3(BJ)": 0.79, "r²SCAN-D4": 0.81, "B2GP-PLYP-D3(BJ)": 0.74, "CCSD(T)": 0.8}, "agreement": "They agree on its sign, and span 0.13 eV (15% of ωB97M-V's).", "of_which_eV": {"zero-point": 0.11, "spin–orbit": 0.01}}, "anion's_vertical_detachment_energy": {"eV": {"ωB97M-V": 0.95, "PBE0-D3(BJ)": 0.94, "r²SCAN-D4": 0.93, "B2GP-PLYP-D3(BJ)": 0.89, "CCSD(T)": 0.89}, "agreement": "They agree on its sign, and span 0.06 eV (6% of ωB97M-V's).", "of_which_eV": {"spin–orbit": 0.01}}, "the_ion's_relaxation_from_the_neutral's_structure_in_ωB97M-V_eV": -0.27, "the_extra_electron's_orbital_in_the_relaxed_anion_in_ωB97M-V": {"percent_on": {"Ru 4d": 62, "C 2p": 29, "Cl 3p": 5}, "rms_radius_Å": 1.8, "without_that_electron_it_is_a": "singlet"}}, "breaking": {"a_threshold_is": "The least energy that an electron has to bring, for two parts at rest in their lowest forms. An ion can appear later than that, since no barrier or rate of breaking is calculated, and attachment happens only at the molecule's resonances, which aren't calculated either. A negative threshold means that the step gives out energy. To break a bond into neutrals or an ion pair, an electron usually has to excite the molecule first, which can take several eV more than the energy given. Only the breaks that are listed were calculated, and another, such as one within a ligand or the loss of H2 or HX, may need less.", "breaks": [{"parts": [{"species": "RuCl", "name": "ruthenium monochloride", "spins": {"RuCl": "quartet", "RuCl⁺": "quintet", "RuCl⁻": "quintet"}, "in_ωB97M-V_eV": {"adiabatic ionisation energy": 8.3, "adiabatic electron affinity": 1.24}}, {"species": "Cp", "name": "cyclopentadienyl radical", "spins": {"Cp": "doublet", "Cp⁺": "triplet", "Cp⁻": "singlet"}, "in_ωB97M-V_eV": {"adiabatic ionisation energy": 8.32, "adiabatic electron affinity": 1.78}}], "thresholds": [{"bond dissociation energy at 0 K": "RuCpCl → RuCl + Cp", "eV": {"ωB97M-V": 4.23, "PBE0-D3(BJ)": 4.28, "r²SCAN-D4": 4.44, "B2GP-PLYP-D3(BJ)": 4.77, "CCSD(T)": 4.84}, "agreement": "They agree on its sign, and span 0.61 eV (14% of ωB97M-V's).", "of_which_eV": {"zero-point": -0.2, "spin–orbit": -0.19}}, {"dissociative ionisation": "e⁻ + RuCpCl → RuCl⁺ + Cp + 2 e⁻", "eV": {"ωB97M-V": 12.53, "PBE0-D3(BJ)": 12.42, "r²SCAN-D4": 12.5, "B2GP-PLYP-D3(BJ)": 12.95, "CCSD(T)": 12.96}, "agreement": "They agree on its sign, and span 0.54 eV (4% of ωB97M-V's).", "of_which_eV": {"zero-point": -0.19, "spin–orbit": -0.03}, "dissociation_energy_of_RuCpCl⁺_into_these_in_ωB97M-V_eV": 4.74}, {"dissociative ionisation": "e⁻ + RuCpCl → RuCl + Cp⁺ + 2 e⁻", "eV": {"ωB97M-V": 12.55, "PBE0-D3(BJ)": 12.52, "r²SCAN-D4": 12.64, "B2GP-PLYP-D3(BJ)": 12.95, "CCSD(T)": 13.24}, "agreement": "They agree on its sign, and span 0.72 eV (6% of ωB97M-V's).", "of_which_eV": {"zero-point": -0.12, "spin–orbit": -0.19}, "dissociation_energy_of_RuCpCl⁺_into_these_in_ωB97M-V_eV": 4.76}, {"dissociative attachment": "e⁻ + RuCpCl → RuCl⁻ + Cp", "eV": {"ωB97M-V": 2.99, "PBE0-D3(BJ)": 2.95, "r²SCAN-D4": 2.94, "B2GP-PLYP-D3(BJ)": 3.37, "CCSD(T)": 3.27}, "agreement": "They agree on its sign, and span 0.43 eV (14% of ωB97M-V's).", "of_which_eV": {"zero-point": -0.21, "spin–orbit": -0.04}, "dissociation_energy_of_RuCpCl⁻_into_these_in_ωB97M-V_eV": 3.86}, {"dissociative attachment": "e⁻ + RuCpCl → RuCl + Cp⁻", "eV": {"ωB97M-V": 2.45, "PBE0-D3(BJ)": 2.54, "r²SCAN-D4": 2.76, "B2GP-PLYP-D3(BJ)": 2.93, "CCSD(T)": 3.03}, "agreement": "They agree on its sign, and span 0.58 eV (24% of ωB97M-V's).", "of_which_eV": {"zero-point": -0.2, "spin–orbit": -0.19}, "dissociation_energy_of_RuCpCl⁻_into_these_in_ωB97M-V_eV": 3.32}, {"ion pair": "e⁻ + RuCpCl → RuCl⁺ + Cp⁻ + e⁻", "eV": {"ωB97M-V": 10.75, "PBE0-D3(BJ)": 10.69, "r²SCAN-D4": 10.81, "B2GP-PLYP-D3(BJ)": 11.11, "CCSD(T)": 11.15}, "agreement": "They agree on its sign, and span 0.46 eV (4% of ωB97M-V's).", "of_which_eV": {"zero-point": -0.19, "spin–orbit": -0.03}}]}, {"parts": [{"species": "RuCp", "name": "(cyclopentadienyl)ruthenium", "spins": {"RuCp": "doublet", "RuCp⁺": "singlet", "RuCp⁻": "quintet"}, "in_ωB97M-V_eV": {"adiabatic ionisation energy": 5.74, "adiabatic electron affinity": 0.48}}, {"species": "Cl", "name": "chlorine atom", "spins": {"Cl": "doublet", "Cl⁺": "triplet", "Cl⁻": "singlet"}, "in_ωB97M-V_eV": {"adiabatic ionisation energy": 12.99, "adiabatic electron affinity": 3.59}}], "thresholds": [{"bond dissociation energy at 0 K": "RuCpCl → RuCp + Cl", "eV": {"ωB97M-V": 4.85, "PBE0-D3(BJ)": 4.89, "r²SCAN-D4": 5.09, "B2GP-PLYP-D3(BJ)": 5.01, "CCSD(T)": 5.07}, "agreement": "They agree on its sign, and span 0.24 eV (5% of ωB97M-V's).", "of_which_eV": {"zero-point": -0.12, "spin–orbit": -0.06}}, {"dissociative ionisation": "e⁻ + RuCpCl → RuCp⁺ + Cl + 2 e⁻", "eV": {"ωB97M-V": 10.58, "PBE0-D3(BJ)": 10.62, "r²SCAN-D4": 10.82, "B2GP-PLYP-D3(BJ)": 10.61, "CCSD(T)": 10.72}, "agreement": "They agree on its sign, and span 0.24 eV (2% of ωB97M-V's).", "of_which_eV": {"zero-point": -0.02, "spin–orbit": -0.04}, "dissociation_energy_of_RuCpCl⁺_into_these_in_ωB97M-V_eV": 2.8}, {"dissociative ionisation": "e⁻ + RuCpCl → RuCp + Cl⁺ + 2 e⁻", "eV": {"ωB97M-V": 17.83, "PBE0-D3(BJ)": 17.86, "r²SCAN-D4": 18.12, "B2GP-PLYP-D3(BJ)": 17.9, "CCSD(T)": 17.97}, "agreement": "They agree on its sign, and span 0.29 eV (2% of ωB97M-V's).", "of_which_eV": {"zero-point": -0.12, "spin–orbit": -0.03}, "dissociation_energy_of_RuCpCl⁺_into_these_in_ωB97M-V_eV": 10.04}, {"dissociative attachment": "e⁻ + RuCpCl → RuCp⁻ + Cl", "eV": {"ωB97M-V": 4.37, "PBE0-D3(BJ)": 4.33, "r²SCAN-D4": 4.39, "B2GP-PLYP-D3(BJ)": 4.62, "CCSD(T)": 4.52}, "agreement": "They agree on its sign, and span 0.29 eV (7% of ωB97M-V's).", "of_which_eV": {"zero-point": -0.14, "spin–orbit": -0.06}, "dissociation_energy_of_RuCpCl⁻_into_these_in_ωB97M-V_eV": 5.24}, {"dissociative attachment": "e⁻ + RuCpCl → RuCp + Cl⁻", "eV": {"ωB97M-V": 1.26, "PBE0-D3(BJ)": 1.37, "r²SCAN-D4": 1.52, "B2GP-PLYP-D3(BJ)": 1.5, "CCSD(T)": 1.55}, "agreement": "They agree on its sign, and span 0.29 eV (23% of ωB97M-V's).", "of_which_eV": {"zero-point": -0.12, "spin–orbit": -0.02}, "dissociation_energy_of_RuCpCl⁻_into_these_in_ωB97M-V_eV": 2.13}, {"ion pair": "e⁻ + RuCpCl → RuCp⁺ + Cl⁻ + e⁻", "eV": {"ωB97M-V": 7.0, "PBE0-D3(BJ)": 7.1, "r²SCAN-D4": 7.25, "B2GP-PLYP-D3(BJ)": 7.1, "CCSD(T)": 7.2}, "agreement": "They agree on its sign, and span 0.25 eV (4% of ωB97M-V's).", "of_which_eV": {"zero-point": -0.02, "spin–orbit": 0.0}}]}], "notes": ["In ωB97M-V the lowest dissociative ionisation here is e⁻ + RuCpCl → RuCp⁺ + Cl + 2 e⁻, at 10.58 eV. It's the lowest in the other methods too.", "In ωB97M-V the lowest dissociative attachment here is e⁻ + RuCpCl → RuCp + Cl⁻, at 1.26 eV. It's the lowest in the other methods too."]}, "structures": [{"species": "RuCpCl", "spin": "singlet", "spins_relaxed": ["singlet", "triplet", "quintet"], "starts_relaxed": {"by the learned potential": 38, "by DFT": 3}, "in_ωB97X-D3(BJ)": {"parts": [{"part": "Ru", "count": 1, "Hirshfeld_charge_e": 0.36}, {"part": "Cp", "count": 1, "distances_Å": {"Ru–C": [2.076, 2.087, 2.094, 2.124, 2.131]}, "Hirshfeld_charge_e": -0.04}, {"part": "Cl", "count": 1, "distances_Å": {"Ru–Cl": 2.254}, "Hirshfeld_charge_e": -0.32}], "angles_degrees": {"Cl–Ru–Cp": [158]}, "zero_point_energy_eV": 2.359, "atoms_Å": "Ru 0.000 0.000 0.000; C 0.884 -1.777 -0.610; C 0.675 -1.803 0.807; C 1.432 -0.737 1.384; C 2.103 -0.052 0.337; C 1.764 -0.684 -0.897; H 0.433 -2.439 -1.333; H 0.035 -2.489 1.341; H 1.452 -0.471 2.430; H 2.722 0.826 0.448; H 2.091 -0.375 -1.879; Cl -2.041 0.641 -0.710"}}, {"species": "RuCpCl⁺", "spin": "doublet", "⟨S²⟩_in_ωB97M-V": 0.75, "spins_relaxed": ["doublet", "quartet"], "starts_relaxed": {"by the learned potential": 28, "by DFT": 3}, "in_ωB97X-D3(BJ)": {"parts": [{"part": "Ru", "count": 1, "Hirshfeld_charge_e": 0.59, "Hirshfeld_spin": 0.83}, {"part": "Cp", "count": 1, "distances_Å": {"Ru–C": [2.127, 2.127, 2.128, 2.128, 2.129]}, "Hirshfeld_charge_e": 0.47, "Hirshfeld_spin": 0.04}, {"part": "Cl", "count": 1, "distances_Å": {"Ru–Cl": 2.152}, "Hirshfeld_charge_e": -0.07, "Hirshfeld_spin": 0.13}], "angles_degrees": {"Cl–Ru–Cp": [180]}, "zero_point_energy_eV": 2.369, "atoms_Å": "Ru 0.000 0.000 0.000; C 1.035 -1.813 -0.406; C 0.786 -1.706 0.997; C 1.441 -0.529 1.473; C 2.095 0.091 0.364; C 1.844 -0.703 -0.797; H 0.626 -2.564 -1.068; H 0.159 -2.364 1.582; H 1.395 -0.141 2.481; H 2.630 1.030 0.388; H 2.159 -0.470 -1.804; Cl -1.781 1.140 -0.402"}}, {"species": "RuCpCl⁻", "spin": "doublet", "⟨S²⟩_in_ωB97M-V": 0.76, "spins_relaxed": ["doublet", "quartet"], "electronic_energies_of_other_low_spins_over_this_one_eV": {"quartet": {"ωB97M-V": 0.11, "PBE0-D3(BJ)": 0.16, "r²SCAN-D4": 0.22, "B2GP-PLYP-D3(BJ)": 0.32}}, "starts_relaxed": {"by the learned potential": 44, "by DFT": 4}, "in_ωB97X-D3(BJ)": {"parts": [{"part": "Ru", "count": 1, "Hirshfeld_charge_e": 0.1, "Hirshfeld_spin": 0.8}, {"part": "Cp", "count": 1, "distances_Å": {"Ru–C": [2.112, 2.151, 2.159, 2.177, 2.22]}, "Hirshfeld_charge_e": -0.6, "Hirshfeld_spin": 0.13}, {"part": "Cl", "count": 1, "distances_Å": {"Ru–Cl": 2.367}, "Hirshfeld_charge_e": -0.5, "Hirshfeld_spin": 0.07}], "angles_degrees": {"Cl–Ru–Cp": [166]}, "zero_point_energy_eV": 2.247, "atoms_Å": "Ru 0.000 0.000 0.000; C 0.511 -1.885 -0.803; C 0.482 -2.079 0.613; C 1.404 -1.141 1.162; C 2.118 -0.494 0.090; C 1.570 -0.957 -1.132; H -0.099 -2.413 -1.523; H -0.168 -2.745 1.162; H 1.593 -0.986 2.216; H 2.920 0.221 0.206; H 1.880 -0.672 -2.127; Cl -1.908 1.363 -0.323"}}], "notes_on_the_results": {"doubts": ["ωB97M-V is 0.69 eV from CCSD(T) for e⁻ + RuCpCl → RuCl + Cp⁺ + 2 e⁻ (and over 0.35 eV for 4 more thresholds), so the main value is unsure.", "CCSD(T) is unsure, since its triples move it by 0.86 eV for e⁻ + RuCpCl → RuCl + Cp⁺ + 2 e⁻ (and over 0.6 eV for 5 more thresholds).", "The quartet of RuCpCl⁻ lies too close to its doublet to be sure of its spin.", "The methods disagree on the spin of RuCp⁻: the triplet is lower in B2GP-PLYP-D3(BJ), by up to 0.09 eV. The relaxed RuCp⁻ is taken as the quintet in every method.", "The methods disagree on the spin of RuCp⁻: in CCSD(T) the triplet, at the neutral's structure, is 0.06 eV below the relaxed quintet that is given, in electronic energy."]}, "run_times": ["search over shapes, conformers and spins, with the learned potential OrbMol-v2 (12 atoms): 40 s on 4 vCPUs (AMD EPYC).", "ωB97X-D3(BJ) relaxations of a neutral species, with its vibrations, and its single points in four functionals and with spin–orbit coupling, and its ions at that structure, its Hartree–Fock orbitals and its dipole in small fields, in PySCF, 2 runs (11 to 12 atoms): 1,345 to 1,467 s each on 8 vCPUs (AMD EPYC, Intel Xeon).", "CCSD(T) in a quadruple-zeta basis, in PySCF, 6 runs (12 atoms): 530 to 4,958 s each on 32 vCPUs (AMD EPYC, Intel Xeon).", "search over the ions' shapes, conformers and spins, with the learned potential OrbMol-v2, 3 runs (10 to 12 atoms): 28 to 69 s each on 4 vCPUs (AMD EPYC).", "ωB97X-D3(BJ) relaxations of a cation, with its vibrations, and its single points in four functionals and with spin–orbit coupling, in PySCF, 2 runs (11 to 12 atoms): 508 to 1,694 s each on 8 vCPUs (AMD EPYC).", "ωB97X-D3(BJ) relaxations of an anion, with its vibrations, and its single points in four functionals and with spin–orbit coupling, in PySCF, 2 runs (11 to 12 atoms): 1,727 to 1,809 s each on 8 vCPUs (AMD EPYC, Intel Xeon).", "ωB97X-D3(BJ) relaxations of a neutral species, with its vibrations, and its single points in four functionals and with spin–orbit coupling, and its ions at that structure, its Hartree–Fock orbitals and its dipole in small fields, in PySCF, 3 runs (1 to 10 atoms): 20 to 519 s each on 4 vCPUs (AMD EPYC).", "CCSD(T) in a quadruple-zeta basis, in PySCF, 6 runs (2 to 10 atoms): 70 to 487 s each on 8 vCPUs (AMD EPYC, Intel Xeon).", "ωB97X-D3(BJ) relaxations of a cation, with its vibrations, and its single points in four functionals and with spin–orbit coupling, in PySCF, 3 runs (1 to 10 atoms): 14 to 537 s each on 4 vCPUs (AMD EPYC).", "ωB97X-D3(BJ) relaxations of an anion, with its vibrations, and its single points in four functionals and with spin–orbit coupling, in PySCF, 3 runs (1 to 10 atoms): 13 to 441 s each on 4 vCPUs (AMD EPYC).", "CCSD(T) in a quadruple-zeta basis, in PySCF, 6 runs (11 atoms): 321 to 4,372 s each on 16 vCPUs (AMD EPYC).", "CCSD(T) in a quadruple-zeta basis, in PySCF, 3 runs (1 atoms): 6 to 10 s each on 4 vCPUs (AMD EPYC)."]}